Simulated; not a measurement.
{"material": "Pt5Ga3", "space_group": "Cmmm (65)", "method": "Plane-wave PAW DFT in our DFT code, on a perfect, fully ordered crystal, which may really be disordered, or stable only at another pressure or temperature. The main method, r²SCAN, relaxed it at 0 K within its space group, and searched its primitive cell for a lower electronic or magnetic state. Its Fermi surface is in r²SCAN, PBEsol, LAK (the meta-GGA of Lebeda, Aschebrock and Kümmel), HSE06 and r²SCAN with spin–orbit coupling, all from that structure and any moments, with no further search. Spin–orbit coupling is left out unless it's named. The interpolated bands were cut into sheets at a row of energies, for a thermal mean at 295 K, and Chambers's formula was summed over the electrons' semiclassical orbits on them, without magnetic breakdown. Except in any section on phonons, the scattering isn't calculated. Every state is assumed to have either the same mean free path λ or the same relaxation time, whose size then cancels from the weak-field Hall coefficient.", "definitions": "The Hall tensor R is that of E = (R B) × J, and is negative for electrons. Its mean is a third of its trace. The Hall density is 1/|eR|, from that mean, and counts the carriers only for a single round pocket. ρλ is the resistivity times an equal path, and its mean is that of the mean conductivity. The Hall mobility is the size of the mean R over the mean resistivity, so in an anisotropic metal it mixes directions. It's left out where the anisotropy is extreme, or puts it above the mobility for every choice of axes. The ballistic conductance is per area of the named plane. x lies along a, y in the plane of a and b, and z at right angles to both.", "tests": "Our tests, as shares of a Hall tensor's largest component (or of 0.5e-10 m³/C, if that is more), for assumed scattering: in the main method, finer meshes and sheets moved about 4,000 metals' tensors at 0 K by a median 0.3%, about one in 100 by over 10%, and the worst by 56%. Our own sum over the triangles stands in for the orbits where the usual sheets failed, where ρλ differs over tenfold between directions, or where the tensors at 0 and 295 K lie very far apart. In PBEsol, VASP with BoltzTraP2 repeated 131 cells of up to 8 atoms within a median 2.5% for equal paths and 5% for equal times, though a tenth were over about 20% off, and the worst 73%. The finer settings moved the mean transverse magnetoresistance at 100 T nm by a median 0.3% of itself and up to 20%, where it's over 0.001%. HSE06's k-mesh is twice as coarse as the others', and neither it nor the phonons' meshes were tested.", "lab_check": "Our Hall coefficients missed their lab check, which was fixed beforehand for equal paths. In 15 nonmagnetic compounds at room temperature, two of them silicides and none an aluminide, the main method's differed from the measured ones by a median 59%, with one sign wrong, and 5 of 14 elements' signs were wrong too. For equal times the compounds' differed by 57%, with no sign wrong. With the phonons' own scattering they differed by 39%, with no sign wrong, in the 14 that gave a value. Most of the measurements are of films or were read off figures, and three doubtful ones were left out. Other studies of three of our worst misses, which we looked for only afterwards, differ from those used by up to tenfold and lie nearer to ours, so these figures may overstate our errors up to twofold.", "series": ["The Ga–Pt system: Hall coefficients"], "doubts": ["Some of these results are doubtful; see the notes after them."], "with_the_phonons'_scattering": {"method": "The linearised Boltzmann equation was solved at 295 K, at each functional's own 0 K lattice and without spin–orbit coupling, with harmonic phonons and their couplings from density-functional perturbation theory. It leaves out thermal expansion, anharmonicity, defects and all other scattering. The mean free path is ρλ over the resistivity, averaged over three axes.", "no_result": {"r²SCAN": "Its harmonic phonons have imaginary modes, of up to 2.9i meV, beside which the scattering has no converged value."}}, "Hall_coefficient_at_295_K_for_assumed_scattering_1e-10_m3_C": {"r²SCAN": {"equal_mean_free_paths": {"field along a": -3.67, "field along b": -2.85, "field along c": -2.05, "mean": -2.85}, "equal_relaxation_times": {"field along a": -1.05, "field along b": -1.91, "field along c": -0.329, "mean": -1.1}}, "PBEsol": {"equal_mean_free_paths": {"field along a": -3.65, "field along b": -2.94, "field along c": -2.12, "mean": -2.9}, "equal_relaxation_times": {"field along a": -0.996, "field along b": -1.99, "field along c": -0.454, "mean": -1.15}}, "LAK": {"equal_mean_free_paths": {"field along a": -3.99, "field along b": -2.82, "field along c": -2.11, "mean": -2.97}, "equal_relaxation_times": {"field along a": -1.39, "field along b": -1.86, "field along c": -0.301, "mean": -1.18}}, "HSE06": {"equal_mean_free_paths": {"field along a": -3.42, "field along b": -2.91, "field along c": -2.02, "mean": -2.78}, "equal_relaxation_times": {"field along a": -0.851, "field along b": -1.97, "field along c": -0.467, "mean": -1.1}}, "r²SCAN with spin–orbit coupling": {"equal_mean_free_paths": {"field along a": -3.79, "field along b": -2.86, "field along c": -1.98, "mean": -2.88}, "equal_relaxation_times": {"field along a": -1.13, "field along b": -1.96, "field along c": -0.223, "mean": -1.1}}}, "its_mean_for_equal_paths": {"sign": "All 5 methods with a value have it negative, though they share that assumption.", "range_across_methods_1e-10_m3_C": 0.19, "as_percent_of_their_mean_size": 6.6}, "from_that_mean": {"r²SCAN": {"sign": "as of electrons", "Hall_density_1e22_per_cm3": 2.19, "Hall_density_per_atom": 0.325, "Hall_mobility_for_each_nm_of_path_cm2_V_s": 1.96}, "PBEsol": {"sign": "as of electrons", "Hall_density_1e22_per_cm3": 2.15, "Hall_density_per_atom": 0.32, "Hall_mobility_for_each_nm_of_path_cm2_V_s": 1.99}, "LAK": {"sign": "as of electrons", "Hall_density_1e22_per_cm3": 2.1, "Hall_density_per_atom": 0.312, "Hall_mobility_for_each_nm_of_path_cm2_V_s": 2.04}, "HSE06": {"sign": "as of electrons", "Hall_density_1e22_per_cm3": 2.24, "Hall_density_per_atom": 0.334, "Hall_mobility_for_each_nm_of_path_cm2_V_s": 1.91}, "r²SCAN with spin–orbit coupling": {"sign": "as of electrons", "Hall_density_1e22_per_cm3": 2.17, "Hall_density_per_atom": 0.323, "Hall_mobility_for_each_nm_of_path_cm2_V_s": 1.95}}, "by_band_in_r²SCAN_for_equal_paths": {"about": "The bands near the Fermi level, upwards in energy, but for those with next to no part. Two that a screw axis sticks together on a face of the zone count as one.", "bands": [{"percent_of_the_conductivity": 78.8, "part_of_the_mean_Hall_coefficient_1e-10_m3_C": -1.29}, {"percent_of_the_conductivity": 21.2, "part_of_the_mean_Hall_coefficient_1e-10_m3_C": -1.56}]}, "magnetoresistance": {"about": "The rise of the resistivity in a field, in % and to no finer than 0.001, for equal paths. It depends only on the field times the path. A mean is over fields and currents along x, y and z. These values have no lab check.", "transverse_mean": {"r²SCAN": {"100 T nm": 1.1, "1000 T nm": 30.0}, "PBEsol": {"100 T nm": 1.1, "1000 T nm": 30.0}, "LAK": {"100 T nm": 1.1, "1000 T nm": 30.0}, "HSE06": {"100 T nm": 1.1, "1000 T nm": 31.0}, "r²SCAN with spin–orbit coupling": {"100 T nm": 0.98, "1000 T nm": 29.0}}, "longitudinal_mean": {"r²SCAN": {"100 T nm": 0.66, "1000 T nm": 20.0}, "PBEsol": {"100 T nm": 0.65, "1000 T nm": 19.0}, "LAK": {"100 T nm": 0.65, "1000 T nm": 20.0}, "HSE06": {"100 T nm": 0.69, "1000 T nm": 20.0}, "r²SCAN with spin–orbit coupling": {"100 T nm": 0.61, "1000 T nm": 19.0}}, "in_r²SCAN_at_100_T_nm": {"field along x": {"current along x": 0.36, "current along y": 1.6, "current along z": 0.49}, "field along y": {"current along x": 1.1, "current along y": 1.1, "current along z": 1.1}, "field along z": {"current along x": 0.58, "current along y": 1.7, "current along z": 0.49}}}, "Fermi_surface": {"r²SCAN": {"rho_lambda_1e-16_ohm_m2": {"along a": 10.1, "along b": 30.8, "along c": 13.4, "mean": 14.6}, "mean_speed_1e5_m_s": 7.08, "ballistic_conductance_1e15_S_m2": {"(001)": 0.547, "(100)": 0.653, "(010)": 0.312, "(110)": 0.525, "(101)": 0.556, "(011)": 0.515, "(111)": 0.527}}, "PBEsol": {"rho_lambda_1e-16_ohm_m2": {"along a": 10.1, "along b": 31.3, "along c": 13.5, "mean": 14.6}, "mean_speed_1e5_m_s": 6.55, "ballistic_conductance_1e15_S_m2": {"(001)": 0.545, "(100)": 0.654, "(010)": 0.31, "(110)": 0.525, "(101)": 0.555, "(011)": 0.513, "(111)": 0.526}}, "LAK": {"rho_lambda_1e-16_ohm_m2": {"along a": 10.2, "along b": 31.0, "along c": 13.3, "mean": 14.6}, "mean_speed_1e5_m_s": 7.35, "ballistic_conductance_1e15_S_m2": {"(001)": 0.55, "(100)": 0.649, "(010)": 0.312, "(110)": 0.522, "(101)": 0.557, "(011)": 0.517, "(111)": 0.528}}, "HSE06": {"rho_lambda_1e-16_ohm_m2": {"along a": 10.1, "along b": 29.7, "along c": 13.7, "mean": 14.6}, "mean_speed_1e5_m_s": 8.2, "ballistic_conductance_1e15_S_m2": {"(001)": 0.536, "(100)": 0.651, "(010)": 0.319, "(110)": 0.528, "(101)": 0.552, "(011)": 0.508, "(111)": 0.524}}, "r²SCAN with spin–orbit coupling": {"rho_lambda_1e-16_ohm_m2": {"along a": 10.2, "along b": 32.5, "along c": 13.4, "mean": 14.8}, "mean_speed_1e5_m_s": 6.48, "ballistic_conductance_1e15_S_m2": {"(001)": 0.543, "(100)": 0.642, "(010)": 0.303, "(110)": 0.517, "(101)": 0.555, "(011)": 0.511, "(111)": 0.525}}}, "at_0_K": {"Hall_coefficient_1e-10_m3_C": {"r²SCAN": {"equal_mean_free_paths": {"field along a": -4.34, "field along b": -2.82, "field along c": -2.35, "mean": -3.17}, "equal_relaxation_times": {"field along a": -1.12, "field along b": -1.85, "field along c": -0.304, "mean": -1.09}}}, "largest_change_of_a_component_with_finer_meshes_and_sheets_in_r²SCAN": {"equal_mean_free_paths": {"1e-10_m3_C": 0.007, "percent_of_the_largest_component": 0.2}, "equal_relaxation_times": {"1e-10_m3_C": 0.005, "percent_of_the_largest_component": 0.3}}}, "copper_calculated_likewise": {"Hall_coefficient_at_295_K_1e-10_m3_C": {"with_the_phonons'_scattering": {"r²SCAN": -0.399, "PBEsol": -0.389, "RPBE": -0.477}, "equal_mean_free_paths": {"r²SCAN": -0.357, "PBEsol": -0.358, "LAK": -0.35, "HSE06": -0.375}, "equal_relaxation_times": {"r²SCAN": -0.452, "PBEsol": -0.453, "LAK": -0.444, "HSE06": -0.472}}, "transverse_magnetoresistance_at_100_T_nm_percent": {"r²SCAN": 0.027, "PBEsol": 0.027, "LAK": 0.027, "HSE06": 0.028}}, "structure_in_r²SCAN": {"conventional_cell": {"lengths_A": [7.492, 8.0202, 3.9598], "angles_deg": [90.0, 90.0, 90.0]}, "primitive_vectors_A": [[3.746, -4.0101, 0.0], [3.746, 4.0101, 0.0], [0.0, 0.0, 3.9598]], "fractional_sites": [["Pt", 0.0, 0.0, 0.0], ["Pt", 0.0, 0.5, 0.0], ["Pt", 0.5, 0.0, 0.0], ["Pt", 0.2935, 0.2935, 0.5], ["Pt", 0.7065, 0.7065, 0.5], ["Ga", 0.5, 0.5, 0.0], ["Ga", 0.7867, 0.2133, 0.5], ["Ga", 0.2133, 0.7867, 0.5]]}, "notes_on_the_results": {"doubts": ["Its lattice has imaginary harmonic phonons at 295 K in r²SCAN, of up to 2.9i meV. Whether the real crystal keeps this structure wasn't calculated. In r²SCAN the program warned that its phonons hadn't converged with their meshes.", "In r²SCAN its ρλ differs 3-fold between directions, so a polycrystal's Hall coefficient can lie far from this mean."]}, "run_times": ["r²SCAN relaxation of the crystal, with a search for lower electronic states, in our DFT code (8 atoms): 302 s on 32 vCPUs (AMD EPYC 9755).", "r²SCAN Fermi sheets at 295 K, with their orbits in a magnetic field, in our DFT code (8 atoms): 298 s on 16 vCPUs (Intel Xeon).", "r²SCAN Fermi sheets at 0 K, with their orbits in a magnetic field, in our DFT code, 2 runs (8 atoms): 79 to 125 s each on 16 vCPUs (AMD EPYC, Intel Xeon).", "PBEsol Fermi sheets at 295 K, with their orbits in a magnetic field, in our DFT code (8 atoms): 115 s on 16 vCPUs (Intel Xeon).", "LAK Fermi sheets at 295 K, with their orbits in a magnetic field, in our DFT code (8 atoms): 141 s on 16 vCPUs (Intel Xeon).", "HSE06 Fermi sheets at 295 K, with their orbits in a magnetic field, in our DFT code (8 atoms): 201 s on 16 vCPUs (Intel Xeon).", "r²SCAN with spin–orbit coupling Fermi sheets at 295 K, with their orbits in a magnetic field, in our DFT code (8 atoms): 188 s on 16 vCPUs (AMD EPYC).", "r²SCAN phonons and their Hall coefficient, in our DFT code (8 atoms): 6,031 s on 32 vCPUs (Intel Xeon)."]}